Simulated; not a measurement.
{"formula": "Sr2Au4Zn3Sn", "space_group": "P-4m2", "property": "Mössbauer parameters", "of": {"nucleus": "197Au"}, "method": {"name": "r²SCAN", "program": "dft", "known_error": "Those of linear gold(I) were 11 to 38% too small, and those of square-planar gold(III) up to 1.9 mm/s off, most of all where the measured one is near zero."}, "notes": ["Spin–orbit coupling is left out, which can move the gradients at and beside Au and Sn. In our tests it moved some heavy elements' by next to nothing, and Bi's in Bi₂Se₃ by over half.", "The line was fitted to shifts from −1.47 to +2.45 mm/s, so one outside that range may be further off."], "structure": {"cell": {"a": 4.56, "c": 10.631}, "sites": [["Sr", "2g", 0, 0.5, 0.2402], ["Au", "1a", 0, 0, 0], ["Au", "1b", 0.5, 0.5, 0], ["Au", "2g", 0, 0.5, 0.6423], ["Zn", "1c", 0.5, 0.5, 0.5], ["Zn", "2g", 0, 0.5, 0.8809], ["Sn", "1d", 0, 0, 0.5]], "relaxed_in": "r²SCAN", "starting_structure": "a calculated one from the Alexandria database"}, "values": {"sites": {"Au1": {"isomer_shift_mm_per_s": null, "quadrupole_splitting_mm_per_s": 2.15, "Vzz_1e21_V_per_m2": 20.3, "asymmetry": 0, "Vzz_axis": "along c"}, "Au2": {"isomer_shift_mm_per_s": null, "quadrupole_splitting_mm_per_s": 1.8, "Vzz_1e21_V_per_m2": 16.9, "asymmetry": 0, "Vzz_axis": "along c"}, "Au3": {"isomer_shift_mm_per_s": null, "quadrupole_splitting_mm_per_s": 1.59, "Vzz_1e21_V_per_m2": 15.0, "asymmetry": 0.12, "Vzz_axis": "at right angles to c"}}}, "ground_state": {"method": "r²SCAN", "program": "dft", "energy_above_hull_meV_per_atom": 27, "magnetic_order": "none"}, "notes_on_the_results": {"notes": ["The parameters are for atoms at rest. Velocities are for the γ ray of 77.3 keV. The splitting has the sign of eQVzz, for the ground level's tabulated quadrupole moment Q of +547 mb (Stone, IAEA, INDC(NDS)-0833, 2021). A site's number counts its element's sites in the structure's order.", "At Au1 the isomer shift comes out as +4.62 mm/s.", "At Au2 the isomer shift comes out as +4.48 mm/s.", "At Au3 the isomer shift comes out as +4.50 mm/s.", "By Löwdin's projections in the DFT code, Au1's d orbitals hold 9.77 electrons, and dxy + dx²−y² − (dxz + dyz)/2 − dz² is 0.00, with z along the axis of Vzz; Au2's d orbitals hold 9.77 electrons, and dxy + dx²−y² − (dxz + dyz)/2 − dz² is 0.00, with z along the axis of Vzz; Au3's d orbitals hold 9.68 electrons, and dxy + dx²−y² − (dxz + dyz)/2 − dz² is −0.01, with z along the axis of Vzz. These counts move charge from anions to cations, so they compare only between sites with like neighbours, and to about 0.03 electron. A positive imbalance makes Vzz more positive, but uneven p orbitals, which aren't counted, often outweigh it.", "The isomer shift is against a source in Pt, from the density at the nucleus by a straight line that is fitted to the measured shifts of 12 sites. It misses those by nearly a fifth of their range, so the shift isn't given as a value."]}, "run_times": {"this_property": ["r²SCAN single point with electric field gradients (10 atoms, 1,800 k-points): 3.5 min on 4 vCPUs (Intel Xeon).", "r²SCAN single point with electric field gradients on a coarser k-mesh as a check (10 atoms, 784 k-points): 77 s on 4 vCPUs (Intel Xeon).", "r²SCAN single point (10 atoms, 384 k-points): 39 s on 4 vCPUs (AMD EPYC).", "Together these used 22 vCPU-minutes."]}}